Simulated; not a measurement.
{"formula": "HgPaI6", "space_group": "C2/m", "property": "effective masses", "method": {"name": "r²SCAN+rVV10 without spin–orbit coupling or phonons, as the bare bands' conductivity masses, averaged over each edge's carriers at 300 K", "program": "The DFT code and BoltzTraP2 26.3.1", "known_error": "Our tests don't cover masses that fail their checks, or that are from a gap under 0.1 eV."}, "notes": ["Values are capped at 50 mₑ. A heavier mass is only rough, and the interpolation's noise can make it far too light.", "In reality an actinide's 5f bands are much changed by spin–orbit coupling and by correlation, which are left out, so the figures for any edge that is made of them are only a rough guide.", "The remaining notes are on the crystal's structure and ground state.", "Few compounds of Pa have been made, so a missing competing phase is likelier than usual.", "A partly filled 5f shell has several states in r²SCAN, and a calculation can end in one that is up to 0.1 eV per atom above the lowest, with another gap and another ranking of the magnetic orders.", "r²SCAN puts the filled 5f levels of protactinium too high and the empty ones too low, so the real gap may be much wider than r²SCAN's, as it was by 1.5 to 2 eV in our tests of three dioxides.", "r²SCAN+rVV10 can choose the wrong magnetic order, or give one to a crystal that really has none."], "caution": "Some of these results are doubtful; see the notes after them.", "values": {"electron_mass_mₑ": null, "hole_mass_mₑ": null}, "structure": {"cell": {"a": 7.469, "b": 12.74, "c": 7.499, "beta": 112.01}, "sites": [["Hg", "2a", 0, 0, 0], ["Pa", "2d", 0, 0.5, 0.5], ["I", "4i", 0.2616, 0, 0.7411], ["I", "8j", 0.2604, 0.3296, 0.7562]], "relaxed_in": "r²SCAN+rVV10", "starting_structure": "a calculated one from the Open Quantum Materials Database"}, "ground_state": {"method": "r²SCAN+rVV10", "program": "dft", "energy_above_hull_meV_per_atom": 67, "magnetic_order": "ferromagnetic", "kind_of_order_is_decided_in_this_method": false}, "notes_on_the_results": {"notes": ["Carrier masses, by BoltzTraP2 on the DFT code's bands in r²SCAN+rVV10 without spin–orbit coupling, whose gap is 0.10 eV. They are averaged over the carriers in all of a band edge's valleys at 300 K, with one relaxation time. Below, k is in the reciprocal axes of the conventional cell. The figures in these notes are only a guide, and aren't given as values.", "Electrons, whose edge lies at Γ: 0.30 mₑ at 6° from [101], 1.43 at 6° from [10−1] and 2.16 along b, with a harmonic mean of 0.66. Within the layers the mass runs from 0.30 mₑ at 6° from [101] to 1.43 at 6° from [10−1], with a harmonic mean of 0.49. Their density-of-states mass, that of one band with both spins which would hold as many carriers as all their valleys do, is 0.59 mₑ. At the edge's own wavevector, the next band of its spin lies 1.12 eV higher. Among the states within 0.1 eV of the edge, that vertical distance falls to about 0.90 eV. The other spin's edge lies about 0.07 eV higher.", "Holes, whose edge lies at the zone-boundary point k = (0, 0, 0.5): 760 mₑ along b, 850 at 6° from [101] and 1700 at 6° from [10−1], with a harmonic mean of 970. Within the layers the mass runs from 850 mₑ at 6° from [101] to 1700 at 6° from [10−1], with a harmonic mean of 1100. Their band comes within 0.02 eV of that edge at Γ, where the gap counts as direct. Their density-of-states mass, that of one band with both spins which would hold as many carriers as all their valleys do, is 21.4 mₑ. At the edge's own wavevector, the next band of its spin lies 1.43 eV lower. Among the states within 0.1 eV of the edge, that vertical distance falls to about 1.07 eV. The other spin's edge lies about 1.10 eV lower.", "With a gap under 0.1 eV the masses are unsure, since a slight error in the levels could close it, or change a light mass greatly.", "The remaining notes are on the crystal's structure and ground state.", "Started from a learned potential's guess instead, DFT relaxes the crystal into another form, with space group P-1 and 41.94 Å³ per atom, which is 5 meV per atom lower.", "The ground state's moments on protactinium are the spins alone, without the orbital moments that spin–orbit coupling brings. The real moments on protactinium, and their order, may be quite different, or they may vanish.", "The magnetic order is undecided, since the lowest states are too close to rank with confidence. The spins lie 7.4 Å or more apart and hardly couple, so they would be paramagnetic at all but the lowest temperatures."]}, "run_times": {"this_property": ["r²SCAN+rVV10 single point with band energies, 7 runs (8 atoms, 288 k-points, spin-polarised): from 28 s (bands at 1 k-point) to 90 s (bands at 257 k-points) on 16 vCPUs (Intel Xeon), summing to 7.9 min.", "BoltzTraP2, band interpolation and Boltzmann transport (8 atoms, 3 bands, 602 irreducible k-points): 30 s on 4 vCPUs (AMD EPYC).", "Together these used 2.1 vCPU-hours."]}}